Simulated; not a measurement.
{"formula": "CuInW2O8", "space_group": "C2/c", "property": "point defect", "of": {"defect": "interstitial H"}, "method": {"name": "r²SCAN supercell at one k-point, searched from several starting structures in PBEsol, corrected for its size, and set against HSE06's band edges", "program": "VASP 6.6.1, with our DFT code for the band edges and the permittivity, and pydefect 0.10.1 for the correction"}, "notes": ["Charges from +1 to −1 were calculated, in a supercell of 96 atoms whose images lie 9.9 Å apart. There, at one mean-value k-point, away from Γ, VASP relaxed twelve defect structures with PBEsol, and then, with r²SCAN, the best at each charge that the defect held. A relaxation stops, often at its first step in the second functional, once it is predicted to gain under 4 meV more in the first or 8 meV in the second, and that gain is counted. One that runs out of steps may have up to 50 meV left. The size correction (after Kumagai and Oba) uses a static permittivity of 14 to 22 by axis.", "Only its likeliest places were calculated, so a lower one may have been missed. Only the nearest neighbours are listed, so longer bonds may be left out.", "The remaining notes are on the crystal's structure and ground state.", "r²SCAN puts Cu's and Ag's filled d levels too high, so such a compound's gap is typically 0.8 to 1.5 eV too narrow, and can close."], "caution": "Some of these results are doubtful; see the notes after them.", "structure": {"cell": {"a": 9.583, "b": 11.667, "c": 4.97, "beta": 91.46}, "sites": [["Cu", "4e", 0, 0.1554, 0.25], ["In", "4e", 0, 0.6619, 0.25], ["W", "8f", 0.2412, 0.0883, 0.7474], ["O", "8f", 0.1187, 0.1877, 0.5963], ["O", "8f", 0.1292, 0.3178, 0.1024], ["O", "8f", 0.1454, 0.4474, 0.5618], ["O", "8f", 0.1419, 0.0502, 0.0563]], "relaxed_in": "r²SCAN", "starting_structure": "a measured one from the Crystallography Open Database"}, "values": {"stable_charges": null, "transition_levels": null, "formation_energy_with_fermi_level_at_valence_band_top_eV": null, "formation_energy_with_fermi_level_in_mid_gap_eV": null}, "ground_state": {"method": "r²SCAN", "program": "our DFT code", "energy_above_hull_meV_per_atom": 0, "magnetic_order": "none"}, "notes_on_the_results": {"notes": ["The band edges are HSE06's, by our DFT code, 1.7 eV apart. Aligned by the mean electrostatic potential, HSE06's valence-band top lies 0.67 eV below r²SCAN's, and its conduction-band bottom 0.21 eV above r²SCAN's, whose gap is 0.80 eV with the supercell's settings. These values leave out spin–orbit coupling, which hardly changes the ground state's gap. Unless it is said below, a deep level stays put while those edges move, so its depth changes by that edge's shift.", "The defect's levels aren't settled, since at a charge of 0 a run didn't finish or didn't settle.", "The study goes on without counting those runs of the defect, so none of the numbers below is settled. That leaves no calculated state at a charge of 0, though one there may be stable. It may lie far lower, so any formation energy below may be far too high, and any charge beyond those that were calculated is a guess. As the Fermi level rises through the gap, the defect's charge goes from +1 to 0. (+1/0) isn't settled: at a charge of 0, a state that holds its electron may be missing. It isn't known whether the defect can turn negative.", "At a charge of +1, it has 1 O at 1.03 Å.", "Formation energy, not settled: 1.03 eV with the Fermi level in mid-gap (0.18 eV at the valence-band top and 1.80 eV or less at the conduction-band bottom), under the conditions of growth that favour the defect most, with a chemical potential, counted from the element at 0 K, of −0.80 eV for H, in equilibrium with elemental Cu, solid WO₃ from the Materials Project and solid InO(OH) from the Materials Project. Steam and other gaseous compounds are counted only as solids at 0 K, so in a crystal that hydrogen reduces easily the true energy is higher. From H₂ gas at 1000 K and 1 bar, whatever else that would form, H⁺ costs 0.09 eV with the Fermi level at the valence-band top.", "At a charge of 0 at least one starting structure didn't settle, or rearranged the whole cell, and is left out.", "These further numbers aren't settled. With a calculated band mass of 1.6 free-electron masses, a hydrogen-like model would bind the electron at a charge of 0 by roughly 0.068 eV."], "on_the_method": {"known_error": "This sort of defect wasn't checked systematically, but donors' levels deeper than 0.1 eV were 0.4 eV from measured ones on average, and anion vacancies' 0.6 eV; formation energies were 0.5 eV off for Schottky and Frenkel pairs, nearly all in halides, and a like calculation of neutral oxygen vacancies was 0.8 eV off."}}, "run_times": {"this_property": ["Our DFT code, r²SCAN single point (24 atoms, 36 k-points): 14 s on 4 vCPUs (AMD EPYC).", "Our DFT code, HSE06 single point with band energies (24 atoms, 54 k-points, bands at 4 k-points): 4.3 min on 16 vCPUs (AMD EPYC).", "Our DFT code, r²SCAN single point with band energies (24 atoms, 90 k-points, bands at 4 k-points): 10 s on 16 vCPUs (AMD EPYC).", "Our DFT code, r²SCAN DFPT Γ-point phonons, permittivity and Born charges with their ground state (24 atoms, 80 k-points, further k-points of its own for the field's response): 4.9 min on 16 vCPUs (AMD EPYC).", "pydefect, finite-size charge corrections, 15 runs: 2 to 3 s each on 4 vCPUs, summing to 34 s.", "Its runs, timed or not, include those on the perfect crystal, and any on an element, but not those behind its hull of competing phases."]}}